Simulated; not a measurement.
{"formula": "K5FeO4", "space_group": "Pbca", "property": "relaxed structure and formation energy", "method": {"name": "r²SCAN+U (U = 2.5 eV on Fe)", "program": "dft", "known_error": "On oxides and halides with a U in our tests, it missed measured formation enthalpies by 0.03 eV per atom and volumes by 1% on average. Its competing phases and elements may have used any of our builds. Put on one zero, their energies agreed within 0.13 meV per atom in nine of ten, but about one magnetic run in fifty ended in another state."}, "notes": ["A learned potential took the relaxation's first steps, and DFT finished it. No distortion of lower symmetry was looked for, except any that an order of spins or orbitals brings, so the crystal may be unstable against one.", "The hull is built from a list of measured and predicted phases of these elements, in the same method. Most of those were relaxed by a learned potential and then loosely by DFT, which in a few left the potential's cell as it was.", "The energies of the metals with a U, and of O₂, F₂ and Cl₂, each have a shift that is fitted to measured formation enthalpies.", "A label such as K1 counts that element's sites, in the structure's order.", "The formation energy is relative to bcc K, Fe's fitted energy and O₂'s fitted energy.", "Our list of phases has no other structure of this formula, so none was compared.", "In our tests on oxides, the gap in r²SCAN with a U missed measured ones by 0.5 eV on average, and was about as often too wide as too narrow.", "r²SCAN+U can choose the wrong magnetic order, or give one to a crystal that really has none."], "caution": "Some of these results are doubtful; see the notes after them.", "structure": {"cell": {"a": 6.683, "b": 20.321, "c": 11.23}, "sites": [["K", "8c", 0.0758, 0.1332, 0.2033], ["K", "8c", 0.0764, 0.0016, 0.648], ["K", "8c", 0.0844, 0.0661, 0.9347], ["K", "8c", 0.1086, 0.6751, 0.8305], ["K", "8c", 0.1155, 0.7469, 0.0898], ["Fe", "8c", 0.1791, 0.1245, 0.4648], ["O", "8c", 0.1046, 0.6172, 0.0459], ["O", "8c", 0.2039, 0.5513, 0.3847], ["O", "8c", 0.239, 0.7038, 0.3848], ["O", "8c", 0.2464, 0.6275, 0.6294]], "relaxed_in": "r²SCAN+U (U = 2.5 eV on Fe)", "before_relaxation": {"source": "a calculated one from the Materials Project", "space_group": "Pbca", "cell": {"a": 6.788, "b": 20.584, "c": 11.53}, "sites": [["K", "8c", 0.0735, 0.1346, 0.2028], ["K", "8c", 0.0757, 0.0009, 0.6471], ["K", "8c", 0.0839, 0.0658, 0.9363], ["K", "8c", 0.106, 0.6746, 0.8282], ["K", "8c", 0.11, 0.7479, 0.0838], ["Fe", "8c", 0.1782, 0.1245, 0.4644], ["O", "8c", 0.1051, 0.6174, 0.044], ["O", "8c", 0.2043, 0.5515, 0.3854], ["O", "8c", 0.2403, 0.7036, 0.3847], ["O", "8c", 0.2452, 0.6281, 0.6267]]}}, "values": {"formation_energy_eV_per_atom": -1.542, "energy_above_hull_meV_per_atom": 0, "band_gap_eV": 2.48, "gap_is_direct": true, "least_direct_gap_eV": 2.48, "density_g_per_cm3": 2.75, "volume_Å3_per_atom": 19.06, "magnetic_order": "antiferromagnetic", "kind_of_order_is_decided_in_this_method": false, "net_moment_μB_per_formula_unit": 0.0, "dimensions_of_bonding": 3, "is_polar": false, "nearest_neighbours_Å": {"Fe–O": 1.91, "K–O": 2.58}, "neighbours": {"K1": "6 O at 2.69 to 3.08 Å and 1 Fe at 3.02 Å", "K2": "6 O (4 at 2.68 to 2.99 and 2 at 3.42 to 3.45 Å), 2 Fe at 3.31 and 3.33 Å and 1 K at 3.37 Å", "K3 and K4": "4 O at 2.58 to 2.81 Å [KO₄, with angles of 71 to 130°]", "K5": "5 O (4 at 2.64 to 2.74 and 1 at 3.52 Å), 4 K at 3.13 to 3.52 Å and 2 Fe at 3.23 and 3.27 Å", "Fe": "4 O (3 at 1.91 and 1 at 1.92 Å) [FeO₄ tetrahedron]", "O1": "1 Fe at 1.91 Å and 7 K at 2.64 to 3.42 Å", "O2": "1 Fe at 1.91 Å and 7 K (6 at 2.58 to 3.01 and 1 at 3.45 Å)", "O3": "1 Fe at 1.92 Å and 6 K (5 at 2.64 to 2.78 and 1 at 3.52 Å)", "O4": "1 Fe at 1.91 Å and 5 K at 2.62 to 2.83 Å"}, "lowest_mixture_of_other_formulas": [{"formula": "K14Fe4O13", "space_group": "P2_1/c", "share_of_atoms": 0.775, "formation_energy_eV_per_atom": -1.622, "structure_is_from": "the Materials Project"}, {"formula": "K2O", "space_group": "Fm-3m", "share_of_atoms": 0.225, "formation_energy_eV_per_atom": -1.216, "structure_is_from": "the Materials Project"}], "energy_above_that_mixture_meV_per_atom": -12}, "notes_on_the_results": {"notes": ["The relaxed crystal is itself among the listed phases, one from the Materials Project, and the Materials Project or the COD lists a sample in its space group.", "The magnetic order is undecided, since the lowest states are too close to rank with confidence.", "Occupations of the d shells' natural orbitals, out of 1 for each spin, with U = 2.5 eV on Fe: Fe, majority 1.00 × 2, 0.99 × 3 and minority 0.23 × 2, 0.22, 0.14 × 2.", "The band gap is direct, at Γ. The valence bands are as high at a point near k = (0.25, 0, 0), to within 0.01 eV. Here k is in the reciprocal axes of the conventional cell."]}, "run_times": {"relaxation_and_ground_state": ["The learned potential PET-OMat, first guess at the structure, which DFT may not use (80 atoms): 12 s on 4 vCPUs (AMD EPYC).", "r²SCAN+U single point, 32 runs: from 17 s (80 atoms, 6 k-points, spin-polarised, light settings) to 4.0 min (80 atoms, 30 k-points, spin-polarised) on 16 vCPUs, summing to 26 min.", "r²SCAN+U relaxation (80 atoms, 6 k-points, spin-polarised, 5 steps): 50 s on 16 vCPUs (Intel Xeon).", "r²SCAN+U single point with band energies, 2 runs (80 atoms, 30 k-points, spin-polarised): 3.5 min (bands at 12 k-points) and 4.9 min (bands at 30 k-points) on 16 vCPUs.", "Together these used 9.4 vCPU-hours."]}}